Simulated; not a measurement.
{"formula": "CmSi2", "space_group": "I4_1/amd", "property": "surface energy and work function", "of": {"face": "(1 1 2)", "termination": "Si, with Cm at 0.43 Å beneath it as cut"}, "method": {"name": "r²SCAN on a slab", "program": "dft", "known_error": "In our r²SCAN tests on four faces of Fe and Ni, work functions were 0.25 to 1.0 eV too low, and Fe's mean surface energy matched measurement; other magnets' are untested."}, "notes": ["The slab was started in the crystal's magnetic order, and no other was tried at the face.", "The surface stress is rough: in our test on one face of a metal, it went from 0.8 to 1.9 N/m with the mesh and the thickness.", "The moments are sizes, for each element's outermost atoms, however deep those lie. Each is within a sphere whose radius is about 0.4 of its atom's shortest bond, so a change in that bond at the face changes the value by that alone.", "The cut breaks 27.3 Cm–Si (3.08 to 3.14 Å) and 4.6 Si–Si (2.33 to 2.35 Å) bonds per nm², for the two new faces together.", "The slab is bare and stoichiometric. A learned potential (PET-OMat, with Pu for Cm) chose its cut and starting positions, from which r²SCAN relaxed it. A reconstruction may have been missed, and no other thickness was tried.", "The values leave out spin–orbit coupling.", "The remaining notes are on the crystal's structure and ground state.", "A real form can lie above another if it is made at high pressure or temperature. DFT can also misrank two forms, as r²SCAN puts rutile above anatase, and hcp Co above bcc.", "Nearly all the compounds of Cm from which the hull is built are copies of like elements' compounds, so a missing competing phase is likelier than usual.", "r²SCAN can choose the wrong magnetic order in a metal."], "caution": "The crystal's structure or ground state is in some doubt; see the notes after the results.", "structure": {"origin_choice": 2, "cell": {"a": 4.06, "c": 14.115}, "sites": [["Cm", "4a", 0, 0.75, 0.125], ["Si", "8e", 0, 0.25, 0.2917]], "relaxed_in": "r²SCAN", "starting_structure": "a measured one from the Crystallography Open Database", "slab": {"atoms": 48, "thickness_A": 10.6, "surface_cell": {"a": 9.65, "b": 9.48, "gamma": 73.7}}}, "values": {"surface_energy_J_per_m2": 0.8, "work_function_eV": 4.04, "tensile_surface_stress_averaged_over_directions_N_per_m": 2.4, "outer_atoms_move_out_from_slab_middle_A": {"Si": 0.11}, "moment_within_spheres_of_topmost_atoms_μB": {"Cm": 6.81}, "their_moment_within_spheres_in_the_crystal_μB": {"Cm": 6.79}}, "ground_state": {"method": "r²SCAN", "program": "dft", "energy_above_hull_meV_per_atom": 16, "magnetic_order": "antiferromagnetic"}, "notes_on_the_results": {"notes": ["The remaining notes are on the crystal's structure and ground state.", "Its volume ends 8% larger than in the measured structure from which it began, which is beyond the usual error.", "Another structure of this formula, one built by analogy with a form of GdSi₂, in space group P6/mmm, lies 16 meV per atom below the crystal.", "In its magnetic order, a distortion strains the crystal by up to 1.4% and shifts atoms by up to 0.03 Å, which is averaged out in the structure that is given."]}, "run_times": {"this_property": ["The learned potential PET-OMat, first guess at the structure, which DFT may not use (12 atoms): 10 s on 4 vCPUs (AMD EPYC).", "The learned potential PET-OMat, screening and relaxations of candidate slabs, 3 runs (at most 96 atoms): from 35 s (1 face) to 2.2 min (12 faces) on 16 vCPUs (AMD EPYC), summing to 3.5 min.", "r²SCAN relaxation in a fixed cell, 3 runs (spin-polarised, cell with vacuum): from 2.0 min (24 atoms, 45 k-points, 5 steps) to 12 min (48 atoms, 16 k-points, 6 steps) on 16 vCPUs (AMD EPYC), summing to 21 min.", "r²SCAN single point, 6 runs (spin-polarised): from 90 s (12 atoms, 1,008 k-points) to 8.0 min (48 atoms, 36 k-points, cell with vacuum) on 16 vCPUs (AMD EPYC), summing to 18 min.", "Together these used 11 vCPU-hours.", "These runs were for 3 cuts of its faces together."]}}